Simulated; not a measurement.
{"film": "amorphous In–Ga–Zn oxide (In:Ga:Zn = 1:1:4)", "defect": "none", "method": "Plane-wave PAW DFT in VASP 6.6.1, with the potentials In_d, Ga_d_GW, Zn, O and H, at 450 eV, in a periodic amorphous cell of about 72 metal atoms, made self-consistent at the one k-point (¼, ¼, ¼). Each run begins with a rough one in PBEsol, which in a charged cell gives a BRMIX warning, as it starts from neutral atoms. Every run is a single point at a structure that r²SCAN relaxed in our DFT code, in a cell that a learned potential had quenched. r²SCAN and LAK are meta-GGAs, and HSE06 is a screened hybrid. A quadrupole coupling, as NMR sees it, is C_Q = eQV_zz/h, where V_zz is the largest principal value in size of the electric field gradient at the nucleus, with the atoms at rest and no spin. η is that tensor's asymmetry, from 0 to 1, and near 1 the sign of C_Q means little. Q is 2.85783 for ²H, −25.58 for ¹⁷O, 772 for ¹¹⁵In, 107 for ⁷¹Ga and 122 for ⁶⁷Zn, in mb (Pyykkö, Mol. Phys. 116, 1328, 2018), the last good to 8%. The cores are frozen, so their polarisation is left out. Semicore r²SCAN frees the s and p shells under the metals' d shells, with their _sv_GW potentials at 520 eV. In, Ga and Zn count as bonded to O within 2.65, 2.35 and 2.5 Å, and to H within 2.45, 2.2 and 2.25, and H to O within 1.3.", "film's_making": "The film is modelled by 6 cubic, periodic and stoichiometric cells of 156 atoms, with no surface and no hydrogen of their own. A learned potential cooled each from a melt, at 10 K/ps from 1,900 to 700 K, at no pressure. 2 more of this film's cells were dropped for beginning to crystallise. r²SCAN relaxed the cells to zero pressure, though a cube keeps a shear stress of about 1 GPa, and aged them: it put a vacancy (neutral, and +2) or a proton at each O, or a hydride beside each metal atom, relaxed, undid that and relaxed again, and kept any form that was over 0.04 eV lower with no O–O or metal–metal bond. A wider search can still find lower ones. A sputtered or ALD film isn't made so, and its structure may differ.", "known_errors": "Against PySCF's r²SCAN with all electrons in 11 small molecules, the gradients at In, Ga and Zn were on average 10 to 12% too small with the usual potentials, and 2 to 4% with semicore ones, which free the next s and p shells. With either they were about 4% too small at O, and 3% too large at H. In four cells of amorphous InGaZnO₄, semicore potentials raised In's by 10%, Ga's by 9% and Zn's by 4%. No value here is corrected for that. In five defects' cells with the usual potentials, a cutoff of 600 eV or four k-points moved an element's in r²SCAN by under 1% on average. No larger cell was tried, and no second code has repeated a film.", "lab_check": "Against seven measured couplings of Zn, Ga and O in crystalline oxides and hydroxides, r²SCAN's median miss was 20%, which misses our bar of 15%, LAK's 20% and HSE06's 18%. r²SCAN's were 20 to 26% too small at three Ga, 43% at the one Zn, and up to 17% too large at three O. With semicore potentials, which we tried afterwards, its median miss was 18%. We found none at In or H, or in a film.", "series": "Quadrupole couplings: perfect cells of amorphous In–Ga–Zn oxide (In:Ga:Zn = 1:1:4)", "cell": {"name": "cell 3", "atoms": "In12 Ga12 Zn48 O84", "side_Å": 12.46, "film's_density_g/cm³": 5.7}, "¹¹⁵In": {"columns": "the atom (and its neighbours), its shortest and longest bonds in Å, C_Q in MHz in r²SCAN, LAK, HSE06 and semicore r²SCAN, and η in r²SCAN", "rows": ["0 (6 O) 2.03 2.33 -310 -308 -326 -315 0.53", "1 (5 O) 1.99 2.41 329 326 348 347 0.93", "2 (5 O) 2.10 2.27 -105 -104 -111 -120 0.79", "3 (5 O) 2.12 2.37 -196 -195 -207 -219 0.49", "4 (5 O) 2.09 2.19 -130 -128 -138 -145 0.37", "5 (6 O) 2.11 2.40 238 237 251 257 0.44", "6 (6 O) 2.06 2.55 -232 -230 -244 248 0.98", "7 (5 O) 2.05 2.23 244 243 261 278 0.98", "8 (6 O) 2.06 2.27 207 205 218 232 0.61", "9 (5 O) 2.00 2.29 -203 -201 -213 -201 0.47", "10 (5 O) 2.04 2.19 254 253 270 282 0.56", "11 (5 O) 2.10 2.31 -124 -122 -130 -150 0.74"], "mean_size_of_C_Q_MHz": {"all": {"r²SCAN": 214, "LAK": 213, "HSE06": 226, "semicore r²SCAN": 233}, "the 8 with 5 O": {"r²SCAN": 198, "LAK": 196, "HSE06": 210, "semicore r²SCAN": 218}, "the 4 with 6 O": {"r²SCAN": 246, "LAK": 245, "HSE06": 260, "semicore r²SCAN": 263}}}, "⁷¹Ga": {"columns": "the atom (and its neighbours), its shortest and longest bonds in Å, C_Q in MHz in r²SCAN, LAK, HSE06 and semicore r²SCAN, and η in r²SCAN", "rows": ["12 (4 O) 1.82 1.86 6.4 6.4 6.6 7.6 0.60", "13 (4 O) 1.78 1.92 -23.1 -23.3 -24.2 -25.2 0.85", "14 (4 O) 1.79 1.89 11.0 11.1 11.6 11.9 0.96", "15 (4 O) 1.82 1.92 -16.4 -16.4 -17.1 -18.2 0.67", "16 (4 O) 1.80 1.87 -17.3 -17.3 -18.1 -18.7 0.65", "17 (4 O) 1.81 1.87 -9.9 -9.9 -10.3 -11.0 0.31", "18 (4 O) 1.83 1.87 -9.1 -9.1 -9.4 -10.3 0.60", "19 (5 O) 1.87 2.04 -12.9 -13.1 -13.4 -14.1 0.37", "20 (4 O) 1.81 1.87 -10.9 -10.9 -11.4 -12.3 0.55", "21 (4 O) 1.80 1.89 10.5 10.6 11.1 11.4 0.86", "22 (5 O) 1.83 2.15 25.6 26.2 26.6 27.6 0.71", "23 (4 O) 1.82 1.93 13.0 13.1 13.5 14.3 0.67"], "mean_size_of_C_Q_MHz": {"all": {"r²SCAN": 13.8, "LAK": 13.9, "HSE06": 14.4, "semicore r²SCAN": 15.2}, "the 10 with 4 O": {"r²SCAN": 12.8, "LAK": 12.8, "HSE06": 13.3, "semicore r²SCAN": 14.1}}}, "⁶⁷Zn": {"columns": "the atom (and its neighbours), its shortest and longest bonds in Å, C_Q in MHz in r²SCAN, LAK, HSE06 and semicore r²SCAN, and η in r²SCAN", "rows": ["24 (4 O) 1.88 2.08 -24.5 -24.8 -25.6 -24.6 0.65", "25 (4 O) 1.98 2.05 13.0 13.3 13.2 14.2 0.81", "26 (4 O) 1.92 2.05 15.7 16.0 16.1 16.1 0.80", "27 (4 O) 1.87 2.04 -19.8 -20.1 -20.7 20.0 0.99", "28 (5 O) 1.92 2.27 -16.6 -16.9 -17.2 -16.3 0.45", "29 (4 O) 1.96 2.03 17.8 18.2 17.9 18.9 0.67", "30 (4 O) 1.92 2.14 -22.7 -23.0 -23.7 -23.2 0.86", "31 (4 O) 1.94 2.12 -18.0 -18.4 -18.6 -18.2 0.69", "32 (6 O) 2.03 2.44 14.6 14.9 14.6 16.6 0.73", "33 (4 O) 1.95 2.02 16.4 16.8 16.5 16.8 0.26", "34 (4 O) 1.94 2.09 21.5 21.9 21.8 22.6 0.39", "35 (5 O) 1.94 2.21 18.2 18.6 18.4 18.2 0.40", "36 (4 O) 1.90 2.06 -14.5 -14.7 -14.9 -14.5 0.96", "37 (4 O) 1.96 2.05 19.6 20.2 20.0 19.8 0.54", "38 (4 O) 1.90 2.03 -20.0 20.3 -20.7 -20.3 0.99", "39 (4 O) 1.95 2.04 -17.1 -17.3 -17.8 -18.2 0.55", "40 (5 O) 1.95 2.38 22.3 22.9 22.4 24.4 0.71", "41 (4 O) 1.89 2.04 -24.8 -25.1 -26.3 -26.1 0.10", "42 (4 O) 1.94 2.02 21.3 21.8 21.8 22.0 0.49", "43 (4 O) 1.94 1.99 15.5 15.9 15.8 16.0 0.42", "44 (4 O) 1.93 2.00 9.3 9.5 9.5 9.6 0.87", "45 (4 O) 1.90 2.08 20.8 21.1 21.3 21.6 0.86", "46 (4 O) 1.94 2.09 17.5 17.8 18.1 18.6 0.72", "47 (4 O) 1.91 2.03 -21.2 -21.5 -22.0 -21.6 0.79", "48 (4 O) 1.94 2.07 -18.6 -18.9 -19.4 -19.5 0.81", "49 (4 O) 1.84 2.02 25.2 25.8 25.9 25.7 0.83", "50 (4 O) 1.89 1.98 -13.3 -13.4 -13.8 -13.3 0.16", "51 (4 O) 1.91 2.04 19.6 19.9 20.0 20.7 0.38", "52 (5 O) 1.96 2.22 16.6 16.9 16.8 17.0 0.89", "53 (4 O) 1.89 2.19 -15.9 16.1 -16.4 -16.5 0.99", "54 (4 O) 1.92 2.03 -18.2 -18.5 -19.0 -18.4 0.34", "55 (4 O) 1.96 1.99 14.1 14.5 14.3 14.7 0.70", "56 (4 O) 1.91 2.07 -19.1 -19.4 -19.8 -18.8 0.69", "57 (4 O) 1.94 2.06 12.4 12.7 12.7 12.7 0.40", "58 (4 O) 1.90 2.07 -21.8 -22.0 -22.7 -23.0 0.96", "59 (4 O) 1.94 1.99 11.8 12.1 -12.3 -12.7 0.97", "60 (4 O) 1.96 2.07 13.4 13.7 13.6 13.9 0.66", "61 (4 O) 1.89 2.15 -25.5 -25.6 -26.5 -25.4 0.73", "62 (5 O) 1.91 2.19 -15.8 -16.1 -16.5 -14.7 0.51", "63 (4 O) 1.94 2.03 -15.2 -15.5 -15.9 -16.0 0.85", "64 (4 O) 1.95 2.07 47.0 47.9 47.2 48.7 0.35", "65 (4 O) 1.94 2.05 -20.8 -21.2 -21.8 -20.9 0.33", "66 (4 O) 1.91 2.04 14.4 14.7 14.7 14.3 0.88", "67 (4 O) 1.95 2.00 12.2 12.5 12.6 12.1 0.69", "68 (4 O) 1.90 2.03 19.5 20.0 19.9 19.4 0.63", "69 (4 O) 1.97 2.04 11.4 11.8 11.8 -12.4 0.98", "70 (5 O) 1.94 2.23 14.6 14.9 15.0 15.4 0.61", "71 (5 O) 2.00 2.41 17.7 18.2 18.2 18.0 0.42"], "mean_size_of_C_Q_MHz": {"all": {"r²SCAN": 18.3, "LAK": 18.6, "HSE06": 18.8, "semicore r²SCAN": 18.8}, "the 40 with 4 O": {"r²SCAN": 18.5, "LAK": 18.8, "HSE06": 19.1, "semicore r²SCAN": 19.1}, "the 7 with 5 O": {"r²SCAN": 17.4, "LAK": 17.8, "HSE06": 17.8, "semicore r²SCAN": 17.7}}}, "¹⁷O": {"columns": "the atom (and its neighbours), its shortest and longest bonds in Å, C_Q in MHz in r²SCAN, LAK, HSE06 and semicore r²SCAN, and η in r²SCAN", "rows": ["72 (InZn3) 1.97 2.10 -2.97 -2.92 -3.02 -2.95 0.82", "73 (InGaZn2) 1.89 2.17 -2.87 -2.71 -2.94 -2.89 0.15", "74 (InGaZn2) 1.89 2.38 2.93 2.75 3.00 2.92 0.39", "75 (GaZn3) 1.87 2.16 2.46 -2.37 -2.54 2.46 1.00", "76 (GaZn3) 1.92 2.04 -2.71 -2.63 -2.83 -2.72 0.62", "77 (InGaZn2) 1.86 2.23 3.61 3.45 3.70 3.60 0.30", "78 (InGa2Zn) 1.89 2.17 1.26 1.20 1.40 1.27 0.83", "79 (Zn4) 1.90 2.01 -1.38 -1.28 -1.46 -1.39 0.67", "80 (In2Zn2) 1.96 2.20 -2.58 -2.45 -2.70 -2.57 0.49", "81 (InZn3) 1.95 2.23 -2.10 -1.97 -2.21 -2.11 0.40", "82 (Zn4) 1.89 2.19 -2.68 -2.56 -2.75 -2.67 0.92", "83 (InGaZn) 1.82 2.16 4.84 4.45 5.11 4.85 0.91", "84 (InGaZn) 1.83 2.06 -4.31 -3.98 -4.59 -4.32 0.83", "85 (InGaZn) 1.83 2.11 4.70 4.42 4.90 4.70 0.34", "86 (Ga2Zn) 1.84 2.04 4.86 4.47 5.10 4.87 0.12", "87 (Zn4) 1.92 2.06 2.57 -2.50 2.60 2.55 0.98", "88 (GaZn2) 1.85 1.90 3.89 3.54 4.07 3.90 0.41", "89 (GaZn3) 1.87 2.04 2.44 2.33 2.50 2.44 0.68", "90 (Zn4) 1.95 2.02 1.39 -1.27 1.43 1.38 0.83", "91 (InGaZn) 1.80 2.10 5.19 4.95 5.33 5.19 0.42", "92 (Zn4) 1.97 2.07 3.31 -3.14 3.42 3.30 0.97", "93 (In2Zn2) 1.95 2.22 -2.01 -1.95 -2.07 -2.01 0.53", "94 (InGaZn2) 1.81 2.44 3.75 3.47 3.97 3.76 0.50", "95 (In2GaZn) 1.83 2.55 3.20 2.97 3.38 3.20 0.54", "96 (InZn3) 1.92 2.19 3.58 3.42 3.71 3.56 0.45", "97 (InZn3) 1.90 2.33 -0.97 -0.95 -1.07 -0.98 0.59", "98 (InZn3) 1.95 2.12 1.48 1.37 1.57 1.48 0.27", "99 (GaZn2) 1.85 1.98 3.52 3.20 3.77 3.52 0.90", "100 (In2GaZn) 1.89 2.37 -1.60 -1.54 -1.69 -1.61 0.38", "101 (InZn3) 1.96 2.24 -2.16 -2.02 -2.33 -2.15 0.38", "102 (GaZn2) 1.84 1.95 4.71 4.50 4.85 4.71 0.79", "103 (InZn3) 1.97 2.16 2.20 2.04 2.31 2.19 0.66", "104 (InZn3) 1.97 2.12 2.16 1.99 2.27 2.15 0.81", "105 (In2Zn2) 1.98 2.31 2.29 2.10 2.43 2.27 0.14", "106 (Zn4) 1.95 2.05 -2.00 -1.92 -2.05 -1.97 0.74", "107 (In2Zn2) 1.96 2.19 -2.52 -2.39 -2.67 -2.51 0.53", "108 (In2GaZn) 1.92 2.29 -2.29 -2.17 -2.35 -2.29 0.71", "109 (InZn3) 1.96 2.41 -2.71 -2.57 -2.89 -2.70 0.73", "110 (In2GaZn) 1.89 2.28 -2.18 -2.09 -2.24 -2.18 0.91", "111 (Zn4) 1.90 2.05 2.68 2.49 2.78 2.66 0.88", "112 (GaZn3) 1.86 2.03 -2.65 -2.55 -2.77 -2.66 0.88", "113 (GaZn3) 1.78 2.38 -4.48 -4.31 -4.59 -4.48 0.64", "114 (Ga2Zn2) 1.84 2.10 2.24 2.08 2.34 2.24 0.88", "115 (Ga2Zn) 1.86 2.06 4.14 3.88 4.32 4.15 0.60", "116 (InGaZn2) 1.84 2.41 1.51 1.42 1.61 1.53 0.42", "117 (InGaZn) 1.83 2.14 5.18 4.77 5.41 5.18 0.40", "118 (In2Zn2) 2.01 2.17 -3.50 -3.33 -3.70 -3.48 0.38", "119 (Zn4) 1.94 2.08 3.79 3.65 3.88 3.78 0.02", "120 (Zn4) 1.98 2.14 -3.50 -3.35 -3.65 -3.48 0.52", "121 (GaZn2) 1.79 1.96 4.30 3.94 4.52 4.31 0.56", "122 (InZn3) 1.95 2.09 4.36 4.12 4.51 4.35 0.64", "123 (InZn3) 1.96 2.19 -2.84 -2.71 -3.03 -2.82 0.46", "124 (In2Zn2) 1.98 2.32 1.64 1.60 1.64 1.61 0.65", "125 (GaZn3) 1.82 2.13 2.72 -2.56 2.82 2.72 0.96", "126 (InGaZn2) 1.93 2.22 -3.14 -3.10 -3.15 -3.14 0.33", "127 (InGaZn) 1.81 2.15 4.75 4.33 5.02 4.76 0.58", "128 (InZn3) 1.91 2.18 2.04 1.93 2.16 2.04 0.51", "129 (Ga2Zn) 1.86 1.89 5.49 5.04 5.73 5.51 0.18", "130 (Zn4) 1.94 1.97 -2.32 -2.21 -2.37 -2.31 0.35", "131 (GaZn2) 1.80 1.96 5.10 4.82 5.27 5.09 0.23", "132 (InGaZn) 1.81 2.14 5.13 4.72 5.37 5.14 0.47", "133 (Ga2Zn) 1.85 1.94 5.49 5.03 5.72 5.50 0.33", "134 (InZn2) 1.84 2.05 3.56 -3.16 3.77 3.57 0.97", "135 (GaZn3) 1.82 2.01 -2.92 -2.77 -3.07 -2.93 0.76", "136 (Ga3) 1.87 1.92 5.37 5.15 5.51 5.38 0.12", "137 (InGaZn) 1.85 1.99 5.32 4.97 5.55 5.32 0.70", "138 (GaZn3) 1.87 2.09 1.89 1.83 1.93 1.90 0.44", "139 (InZn3) 1.96 2.27 -2.70 -2.61 -2.77 -2.69 1.00", "140 (Zn4) 1.97 2.03 -2.88 -2.78 -2.91 -2.87 0.26", "141 (Zn4) 1.91 2.03 1.98 1.88 2.03 1.97 0.20", "142 (In2GaZn) 1.91 2.20 1.67 1.59 1.69 1.67 0.39", "143 (InGaZn2) 1.87 2.23 2.67 2.56 2.76 2.66 0.80", "144 (InZn3) 1.96 2.10 -3.29 -3.14 -3.46 -3.27 0.56", "145 (GaZn2) 1.82 1.94 4.06 3.76 4.20 4.06 0.32", "146 (InZn3) 1.94 2.21 -2.63 -2.49 -2.78 -2.62 0.95", "147 (In2Zn2) 1.95 2.40 -3.27 -3.18 -3.40 -3.24 0.81", "148 (In3Zn) 2.08 2.27 2.17 2.06 2.26 2.18 0.93", "149 (InZn3) 1.92 2.19 3.10 2.87 3.24 3.09 0.40", "150 (InZn3) 1.98 2.05 1.95 1.78 2.07 1.95 0.49", "151 (Zn4) 1.96 2.05 4.09 3.94 4.20 4.07 0.60", "152 (In2Zn) 1.88 2.06 3.28 2.97 3.54 3.28 0.65", "153 (GaZn3) 1.86 2.14 -2.44 -2.32 -2.54 -2.45 0.61", "154 (Zn4) 1.94 2.27 2.36 -2.14 2.46 2.34 0.95", "155 (InZn3) 1.94 2.18 2.27 2.17 2.38 2.26 0.85"], "mean_size_of_C_Q_MHz": {"all": {"r²SCAN": 3.09, "LAK": 2.91, "HSE06": 3.22, "semicore r²SCAN": 3.08}, "the 21 with 3 metals": {"r²SCAN": 4.63, "LAK": 4.29, "HSE06": 4.84, "semicore r²SCAN": 4.63}, "the 63 with 4 metals": {"r²SCAN": 2.57, "LAK": 2.44, "HSE06": 2.67, "semicore r²SCAN": 2.57}}}, "run_times": ["r²SCAN ground state, with core levels and field gradients, in VASP (156 atoms): 456 s on 16 vCPUs (AMD EPYC).", "LAK ground state, with core levels and field gradients, in VASP (156 atoms): 704 s on 16 vCPUs (AMD EPYC).", "HSE06 ground state, with core levels and field gradients, in VASP (156 atoms): 2,157 s on 16 vCPUs (Intel Xeon).", "semicore r²SCAN ground state, with core levels and field gradients, in VASP (156 atoms): 1,931 s on 16 vCPUs (AMD EPYC)."]}